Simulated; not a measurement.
{"formula": "GdOsB2", "space_group": "Pnma", "property": "plasma frequency and Fermi velocity", "method": {"name": "r²SCAN", "program": "The DFT code and BoltzTraP2 26.3.1", "known_error": "In our tests on 28 metals, its plasma frequencies missed the measured ones by 13% in the median and were mostly too high, most of all in the magnets Fe and FeSn, at 1.7 and 2.6 times the measured."}, "notes": ["BoltzTraP2 interpolated the bands from 1188 irreducible k-points. The sums over the Fermi surface are at 300 K, without spin–orbit coupling. The plasma frequency is Drude's, unscreened. All electrons are taken to have one mean free path λ, which isn't calculated. Correlations that make electrons heavier are left out.", "These are the figures of the magnetic order that is given, and can change much with that order.", "The remaining notes are on the crystal's structure and ground state.", "r²SCAN can choose the wrong magnetic order in a metal."], "structure": {"cell": {"a": 5.911, "b": 5.335, "c": 6.408}, "sites": [["Gd", "4c", 0.0091, 0.25, 0.1629], ["Os", "4c", 0.1785, 0.25, 0.6827], ["B", "8d", 0.1336, 0.583, 0.4591]], "relaxed_in": "r²SCAN", "starting_structure": "a calculated one from the Materials Project"}, "values": {"plasma_frequency_eV": 2.22, "rms_fermi_velocity_1e5_m_per_s": 2.49, "resistivity_times_mean_free_path_1e-16_ohm_m2": 27.1, "lowest_plasma_frequency_eV": 1.88, "highest_plasma_frequency_eV": 2.45, "resistivity_times_mean_free_path_along_best_axis_1e-16_ohm_m2": 22.0, "resistivity_times_mean_free_path_along_worst_axis_1e-16_ohm_m2": 37.3, "spin_polarisation_of_current_percent": -17}, "ground_state": {"method": "r²SCAN", "program": "dft", "energy_above_hull_meV_per_atom": 0, "magnetic_order": "ferromagnetic"}, "notes_on_the_results": {"notes": ["The plasma frequency is 2.45 eV along a, 2.29 along b and 1.88 along c, with a root mean square of 2.22.", "The resistivity times λ is 22.0 × 10⁻¹⁶ Ω m² along a, 25.9 along b and 37.3 along c, with a harmonic mean of 27.1.", "The mean plasma frequency is 1.42 eV for the majority spin and 1.70 eV for the minority spin, which add in squares. In these sums the two spins have 0.19 and 0.20 states per eV and atom, with root-mean-square velocities of 2.30 and 2.67 × 10⁵ m/s. With one relaxation time, the current's spin polarisation is 17%, in favour of the minority spin."]}, "run_times": {"this_property": ["r²SCAN single point with band energies, 11 runs (16 atoms, 448 k-points, spin-polarised): from 25 s (bands at 75 k-points) to 49 s (bands at 320 k-points) on 16 vCPUs (AMD EPYC), summing to 7.1 min.", "BoltzTraP2, band interpolation and Boltzmann transport, 4 runs (16 atoms): from 4 s (9 bands, 180 irreducible k-points) to 11 s (8 bands, 1,188 irreducible k-points) on 4 vCPUs (Intel Xeon), summing to 25 s.", "Together these used 1.9 vCPU-hours."]}}